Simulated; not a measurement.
{"formula": "Li3Sr2HgSb4", "space_group": "P-4m2", "property": "optical response and colour of a metal", "method": {"name": "r²SCAN+rVV10", "program": "dft", "known_error": "In our tests on 21 metals, its reflectance near 633 nm missed the measured one by 4 percentage points in the median, but by 19 to 28 in copper, TiN and AuAl₂, and in an earlier test by 38 in VN."}, "notes": ["The spectrum is that of independent particles, without local fields or spin–orbit coupling. The free electrons' damping isn't calculated, but taken as 0.1 eV. The transitions between bands are smeared by 0.1 eV, and their lifetimes, which would smooth peaks and dips, are left out.", "A reflectance is a flat surface's at normal incidence, and the colour is that of its mirror reflection in daylight. They and ε are means over polarisations. The film is free-standing and has that mean ε, and the sunlight is AM1.5G. The sphere is far smaller than the wavelength, and a value for a range is a mean over photon energy. The dip is the lowest clear local minimum from 390 to 750 nm, and its place is only rough.", "The lowest plasmon is taken as the first energy at which ε₁ rises through zero with an ε₂ under 2, or under 5 if that zero is sharp. The strongest peak of energy loss can lie far higher. Over 8 eV ε₁ often grazes zero, so the plasmon can be many eV wide, and another zero could have counted. Its energy hasn't been tested against measurement."], "structure": {"cell": {"a": 4.67, "c": 11.551}, "sites": [["Li", "1a", 0, 0, 0], ["Li", "2g", 0, 0.5, 0.3744], ["Sr", "2g", 0, 0.5, 0.7401], ["Hg", "1b", 0.5, 0.5, 0], ["Sb", "1c", 0.5, 0.5, 0.5], ["Sb", "1d", 0, 0, 0.5], ["Sb", "2g", 0, 0.5, 0.1475]], "relaxed_in": "r²SCAN+rVV10", "starting_structure": "a calculated one from the Alexandria database"}, "values": {"unscreened_plasma_energy_of_free_electrons_eV": 4.5, "least_unscreened_plasma_energy_over_polarisations_eV": 0.23, "polarisation_of_plasmon_and_onset": "across c", "lowest_plasmon_eV": 12.28, "interband_onset_eV": null, "reflectance_percent": {"450 nm": 44, "550 nm": 34, "633 nm": 32, "650 nm": 33}, "permittivity_at_633_nm": {"ε1": 6.8, "ε2": 7.3}, "dip_in_reflectance": {"wavelength_nm": 610, "reflectance_percent": 31}, "interband_ε2": {"0.5 eV": 9.9, "0.75 eV": 3.2, "1 eV": 3.6, "1.25 eV": 4.2, "1.5 eV": 4.5, "2 eV": 7.0, "3 eV": 13, "5 eV": 7.0}, "colour_CIELAB": {"L*": 65, "a*": 1, "b*": -10, "C*": 10}, "sunlight_absorbed_by_an_opaque_piece_percent": 53, "daylight_through_a_10_nm_film_percent": 43, "width_of_hyperbolic_range_eV": 1.01, "absorption_of_a_small_sphere_in_water_um2_per_um3": {"400 to 700 nm": 13, "700 to 1350 nm": 11}, "mean_interband_ε2_from_800_to_2500_nm": 4.2}, "ground_state": {"method": "r²SCAN+rVV10", "program": "dft", "energy_above_hull_meV_per_atom": 0, "magnetic_order": "none"}, "notes_on_the_results": {"notes": ["The free electrons' plasma energy is 4.50 eV (5.5 across c and 0.2 along c). The plasmon is given for light polarised across c, where the crystal conducts best. That polarisation's ε₁ first rises through zero at 1.63 eV, but with an ε₂ of 6.3 that is too damped to count as a plasmon. The lowest zero that is sharp, or has little loss, is the plasmon at 12.28 eV.", "Up to 8 eV, the mean ε₂ of the transitions between bands has local peaks of 16 at 0.4 eV and 15 at 3.4 eV. For light polarised across c, the ε₂ of the transitions between bands is already over 1 at 0.3 eV, the lowest energy that is looked at, so no onset is given. A clear window, in which it stays under 1 just above the plasmon, is looked for only where the plasmon lies under 5 eV.", "At 633 nm, by axis, ε is 2.7 + 6.4i across c and 15 + 9.1i along c. Depending on the polarisation, it reflects 29% across c and 40% along c, a contrast of 11 points.", "Between 0.5 and 5 eV, a small sphere of it in water absorbs with its most prominent peak at 1.49 eV, where its cross-section for each volume is 18 μm² per μm³ and ε is −2.7 + 6.0i for the polarisation that absorbs most. By 5 eV that cross-section has risen further, to 76. The sphere's plasmon needs ε₁ near −3.5 and a small ε₂.", "From 0.3 eV, the lowest energy that is looked at, to 1.31 eV the crystal is hyperbolic: ε₁ is negative for one polarisation and positive for another, and in both larger in size than ε₂. The loss matters least at 0.68 eV, where ε is −56 + 14i across c and 14 + 0.34i along c. Its upper end is set by the negative ε₁, and just beyond it ε is −6.4 + 6.6i across c."]}, "run_times": {"this_property": ["r²SCAN+rVV10 single point with independent-particle optics (10 atoms, 256 k-points, 128-point k-mesh for the optics, 136 bands, k·p interpolation between the k-points): 2.6 min on 4 vCPUs (Intel Xeon)."]}}